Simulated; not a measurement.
{"formula": "AgInTeSe", "space_group": "Cc", "property": "dielectric response", "method": {"name": "r²SCAN perturbation theory for the field, and r²SCAN+rVV10 finite displacements for the vibrations, at 0 K", "program": "dft"}, "notes": ["In our tests on crystals that have gaps under 1.5 eV and no Pb or Bi, the electronic permittivity was up to 40% off.", "The indices and the reflectance, at normal incidence, hold well below the gap and above the vibrations, and the polarisability is by Clausius and Mossotti's relation. A single permittivity is a mean over directions, and the single index and the reflectance follow from the mean electronic permittivity. The principal indices are listed lowest first, and the birefringence is their spread.", "Tensors have x along a and y in the plane of a and b, and a Born tensor is that of the atom at its site's listed position, with a row for each direction of the field.", "The listed frequencies are harmonic, at Γ and transverse, with each degenerate set given once. Stability away from Γ wasn't calculated.", "The static permittivity is for a cell that keeps its shape, so it leaves out any part from a piezoelectric strain.", "The values leave out spin–orbit coupling.", "The remaining notes are on the crystal's structure and ground state.", "r²SCAN+rVV10 puts Cu's and Ag's filled d levels too high, so such a compound's gap is typically 0.6 to 1.1 eV too narrow, and can close.", "With spin–orbit coupling a gap in r²SCAN+rVV10 is usually too narrow, so it needn't be nearer the real one than the gap without."], "caution": "Some of these results are doubtful; see the notes after them.", "values": {"static_permittivity": 11.9, "electronic_permittivity": 9.18, "ionic_permittivity": 2.75, "refractive_index": 3.03, "principal_refractive_indices": [3.004, 3.012, 3.071], "birefringence": 0.067, "reflectance_below_the_gap": 0.254, "electronic_polarisability_Å3_per_formula_unit": 21.2, "static_permittivity_tensor": [[11.6, 0, 0], [0, 11.6, 0], [0, 0, 12.6]], "electronic_permittivity_tensor": [[9.04, 0, -0.08], [0, 9.07, 0], [-0.08, 0, 9.41]], "born_charges_e": [{"site": "Ag", "mean": 1.23, "tensor": [[1.26, 0.09, 0.09], [-0.09, 1.26, 0.08], [0.04, 0.02, 1.17]]}, {"site": "In", "mean": 2.84, "tensor": [[2.75, -0.34, -0.03], [0.35, 2.76, 0.01], [0.05, -0.02, 3.02]]}, {"site": "Te", "mean": -1.77, "tensor": [[-1.78, 0.24, -0.54], [0.2, -1.79, 0.35], [-0.5, 0.3, -1.75]]}, {"site": "Se", "mean": -2.3, "tensor": [[-2.23, -0.16, 0.47], [-0.27, -2.23, 0.64], [0.41, 0.57, -2.43]]}], "infrared_active_frequencies_cm-1": [24, 24, 43, 51, 55, 56, 105, 107, 125, 128, 129, 141, 149, 154, 154, 170, 171, 186, 194, 200, 204], "permittivity_that_each_adds": [0.01, 0.03, 0.05, 0.01, 0.02, 0.0, 0.07, 0.09, 0.01, 0.32, 0.05, 0.02, 0.07, 0.15, 0.55, 0.12, 0.2, 0.21, 0.35, 0.0, 0.42], "other_optical_frequencies_cm-1": [], "highest_polar_longitudinal_frequency_cm-1": 220}, "structure": {"cell": {"a": 8.888, "b": 8.899, "c": 7.527, "beta": 125.23}, "sites": [["Ag", "4a", 0, 0.1396, 0], ["In", "4a", 0.0198, 0.383, 0.4984], ["Te", "4a", 0.135, 0.1214, 0.7482], ["Se", "4a", 0.1362, 0.3796, 0.2495]], "relaxed_in": "r²SCAN+rVV10", "starting_structure": "a calculated one from the Open Quantum Materials Database"}, "ground_state": {"method": "r²SCAN+rVV10", "program": "dft", "energy_above_hull_meV_per_atom": 7, "magnetic_order": "none"}, "notes_on_the_results": {"notes": ["The least direct gap is only 0.44 eV in r²SCAN, whose gaps are usually too narrow, so the electronic permittivity and the figures that follow from it may be too large. In our tests r²SCAN's ε∞ was 7% above measurement in GaAs, but 29% in Cu₂O, whose band edge has d states.", "Of the 2.75 that the ions add to the mean permittivity, 0.55 comes from the vibration at 154 cm⁻¹ (kinetic energy 56% Se, 26% Ag and 11% In), 0.42 from that at 204 cm⁻¹ (67% Se and 32% In) and 0.35 from that at 194 cm⁻¹ (65% Se and 31% In). The lowest vibration that adds 0.1 or more is at 128 cm⁻¹ (58% Te and 36% Ag), and adds 0.32. The polar vibrations' mean frequency, weighted by what each adds and taken over inverse squares, is 153 cm⁻¹. That leaves out those under 55 cm⁻¹, which together add only 0.09.", "The lowest optical vibration's kinetic energy is 58% Ag, 22% Te and 12% Se, and the highest one's 67% Se and 32% In."], "on_the_method": {"known_error": "In our tests against measurements, in r²SCAN, electronic permittivities over 5, in transition metals' compounds, were typically 16% too high (12 crystals), and static ones under 20 in those compounds were 13% off (10, mostly measured at room temperature)."}}, "run_times": {"this_property": ["r²SCAN+rVV10 finite-difference Γ-point phonons with their ground state (8 atoms, 180 k-points): 3.7 min on 16 vCPUs (AMD EPYC).", "r²SCAN DFPT permittivity and Born charges with their ground state (8 atoms, 180 k-points, further k-points of its own for the field's response): 4.6 min on 16 vCPUs (AMD EPYC).", "Together these used 2.2 vCPU-hours."]}}